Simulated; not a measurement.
{"material": "amorphous Ta₅₈Pb₃₁Al₁₁ oxide", "nominal_atomic_percent": {"Al": 3.76, "O": 65.81, "Pb": 10.6, "Ta": 19.83}, "how_its_cells_were_made": "The learned potential PET-MAD-S 1.6 cooled 6 melts of about 102 atoms (starting temperature 4300 to 4500 K) at 95 to 99 K/ps, with its pressure corrected to DFT's, to 45% of their starting temperature, and then to 300 K in a few ps. VASP, in r²SCAN+rVV10 without spin, then relaxed each glass's atoms and volume at 0 K. Springs kept the hot anions from pairing. So fast a quench leaves more disorder than a real glass has, and the composition may really crystallise or unmix.", "cell": "Number 4 of 6. One cell's values scatter about the glass's.", "atoms_in_the_cell": {"Al": 4, "O": 67, "Pb": 11, "Ta": 20}, "structure": {"method": "A learned potential's quench, last relaxed in r²SCAN+rVV10 by our DFT code.", "cubic_cell_side_angstrom": 11.604, "positions_angstrom": {"Al": [[0.9, 3.87, 5.91], [7.03, 1.99, 5.09], [1.39, 10.22, 6.56], [6.87, 2.36, 8.08]], "O": [[1.01, 4.93, 7.39], [8.93, 9.33, 7.65], [4.95, 0.4, 10.41], [8.51, 5.09, 5.16], [3.17, 7.11, 9.36], [0.82, 0.13, 1.07], [1.77, 3.37, 2.07], [6.95, 0.61, 8.34], [6.75, 9.94, 10.11], [9.24, 8.94, 2.87], [6.33, 2.99, 3.8], [0.9, 10.56, 3.79], [0.61, 5.47, 10.73], [10.9, 9.8, 11.27], [2.1, 10.52, 10.57], [2.29, 2.95, 6.58], [1.37, 0.26, 7.14], [6.5, 0.28, 5.07], [7.75, 1.03, 2.84], [2.98, 5.92, 1.01], [10.09, 4.86, 8.92], [0.44, 2.32, 4.87], [6.69, 9.95, 2.95], [3.79, 1.23, 5.36], [9.06, 10.88, 1.3], [1.17, 8.11, 4.12], [10.01, 4.59, 0.09], [2.55, 9.61, 1.8], [5.19, 1.25, 1.57], [1.66, 9.21, 7.95], [8.53, 2.99, 7.91], [10.63, 3.94, 5.98], [7.6, 7.8, 5.69], [8.0, 8.43, 0.36], [8.8, 2.0, 5.15], [6.23, 2.68, 6.49], [10.31, 7.14, 0.34], [7.95, 2.35, 0.61], [9.82, 6.6, 7.03], [11.47, 9.07, 2.0], [10.22, 4.06, 2.95], [4.32, 9.55, 9.15], [8.8, 6.22, 2.42], [6.05, 3.16, 9.44], [9.53, 10.62, 4.56], [1.79, 8.11, 11.17], [5.46, 9.42, 5.88], [6.56, 7.85, 8.4], [7.59, 5.58, 7.61], [2.82, 10.05, 5.56], [3.16, 1.92, 8.88], [10.6, 1.38, 2.9], [3.97, 5.0, 3.21], [1.54, 4.82, 4.54], [11.42, 9.69, 5.96], [0.51, 5.97, 2.1], [8.72, 7.21, 9.64], [4.46, 11.53, 7.37], [11.47, 7.39, 9.09], [4.02, 8.04, 3.87], [10.26, 7.48, 4.57], [6.6, 6.83, 3.72], [4.89, 6.44, 6.14], [3.02, 4.63, 10.02], [5.8, 6.88, 10.83], [4.12, 10.8, 3.56], [6.01, 4.05, 1.11]], "Pb": [[0.51, 7.02, 6.81], [10.11, 1.3, 0.69], [1.62, 1.2, 3.1], [5.01, 10.59, 1.42], [7.57, 4.16, 10.88], [5.18, 5.84, 8.49], [1.15, 3.58, 9.11], [9.75, 11.19, 6.81], [5.31, 6.17, 1.73], [4.5, 3.99, 5.23], [4.24, 2.59, 10.79]], "Ta": [[2.1, 4.99, 2.75], [10.3, 2.67, 4.24], [6.55, 2.4, 1.96], [8.53, 6.67, 4.27], [2.33, 6.18, 10.89], [10.37, 5.47, 1.65], [5.5, 7.73, 5.03], [9.18, 4.59, 7.2], [9.76, 8.99, 0.94], [2.92, 1.3, 7.17], [10.5, 6.3, 10.1], [11.02, 9.22, 4.01], [1.09, 10.02, 0.52], [8.26, 10.85, 3.08], [2.52, 9.35, 3.73], [5.61, 11.09, 9.05], [8.28, 7.62, 7.51], [2.61, 8.99, 9.5], [7.08, 8.09, 10.33], [4.8, 11.17, 5.33]]}}, "density": {"method": "The volume that VASP's r²SCAN+rVV10 gave after the learned potential's quench.", "known_error": "It was 4% from the measured density (root mean square) in 45 oxide glasses and dense films.", "g_per_cm3": 7.52}, "thermal_conductivity": {"method": "Calculated by the harmonic theory of Allen and Feldman, in r²SCAN+rVV10 without spin, by our plane-wave PAW DFT code. That relaxed the cell's atoms again at its volume, to 0.003 eV/Å, and found its force constants by perturbation theory, at 500 eV and Γ. They were interpolated to 4×4×4 wavevectors, with the long-ranged forces of the Born charges. A mode's diffusivity sums its couplings to the others by the heat flux, and we gave that sum's delta function a Gaussian's standard deviation of 0.96 meV, which is four spacings of the lower half of the modes. The modes have Bose–Einstein statistics, and the structure is frozen at every temperature. Anharmonicity, the long free paths of sound waves, any electrons' heat and a film's interfaces are left out.", "known_error": "It usually reads low, and it failed its check on films. For about 55 bulk oxide glasses at room temperature, it gave a median 0.8 of the measured value, and 0.65 to 1.1 for eight in ten. About a quarter of those were measured as diffusivities, which we multiplied by our own heat capacities. For 19 oxide and nitride films the median was 0.8 too, but that range was 0.5 to 1.6, and it predicted the changes between one laboratory's films no better than assuming none. In–Zn and In–Ga–Zn oxides read 0.45 to 0.75, and no oxide of Hf or Zr could be checked. Other temperatures are nearly unchecked, and the cold values can be much lower still, as Si₃N₄'s was at 100 K.", "at_300_k_w_per_m_k": 0.516, "along_x_y_and_z_at_300_k_w_per_m_k": [0.541, 0.482, 0.524], "by_temperature_w_per_m_k": {"100 K": 0.279, "150 K": 0.367, "200 K": 0.432, "250 K": 0.48, "300 K": 0.516, "400 K": 0.562, "500 K": 0.589, "600 K": 0.606}}, "dielectric_response": {"method": "Perturbation theory in r²SCAN+rVV10 by our DFT code, on a shifted 2×2×2 mesh, with the ions' part from the harmonic modes at Γ. One soft mode can dominate that part in a cell.", "known_error": "These weren't themselves checked against measurements. In 356 oxide cells both constants were a median 2% above those of a method in VASP, whose static constant erred by about 25% against measured oxides. That one was 1.6 to 1.8 times too high for five of nine films with much La or Zr, and only 0.4 to 0.6 of the four highest measured constants, those of Nb₂O₅, SrTa₂O₆, LaLuO₃ and a bismuth borate.", "electronic_dielectric_constant": 4.12, "static_dielectric_constant": 19.5, "mean_born_charges_e": {"Al": 3.13, "O": -2.37, "Pb": 3.14, "Ta": 5.58}}, "run_times": ["r²SCAN+rVV10 relaxation, perturbation theory with a field and Allen–Feldman sums in our DFT code (102 atoms): 746 s on 16 vCPUs (AMD EPYC)."]}